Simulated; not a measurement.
{"formula": "La3GaN", "space_group": "Cmcm", "property": "Bader charges", "method": {"name": "r²SCAN+rVV10, with Bader's analysis of the density", "program": "our DFT code", "known_error": "In our tests on over 100 crystals, our DFT code's and VASP's mean charges of an element differed by 0.01 e in the median, and by about 0.3 e at most, in perchlorates, where our DFT code's match a calculation with all the electrons."}, "notes": ["Sites are numbered by element in the order of the structure's list, and are given only where an element's atoms differ by 0.05 e or more.", "A Bader charge is not an oxidation state: in a salt it's usually smaller, and in an alloy it also counts how the atoms share the space.", "Our own script averages the atoms' charges, and gives any maximum of the density on a bond between two like atoms of a non-metal or metalloid to those atoms.", "Electrons between the atoms, as in an electride, count as an atom's unless the density has a maximum there."], "caution": "The crystal's structure or ground state is in some doubt; see the notes after the results.", "values": {"mean_charges_e": {"La": 1.15, "Ga": -1.64, "N": -1.82}, "charges_of_unlike_sites_e": {"La1": 0.98, "La2": 1.24}, "mean_basin_volumes_Å3": {"La": 25.9, "Ga": 34.3, "N": 15.6}}, "structure": {"cell": {"a": 3.787, "b": 13.128, "c": 10.255}, "sites": [["La", "4c", 0, 0.0529, 0.25], ["La", "8f", 0, 0.3744, 0.0474], ["Ga", "4c", 0, 0.7488, 0.25], ["N", "4a", 0, 0, 0]], "relaxed_in": "r²SCAN+rVV10", "starting_structure": "a calculated one from the Alexandria database"}, "ground_state": {"method": "r²SCAN+rVV10", "program": "our DFT code", "energy_above_hull_meV_per_atom": 57, "magnetic_order": "ferromagnetic", "kind_of_order_is_decided_in_this_method": false}, "notes_on_the_results": {"notes": ["The remaining notes are on the crystal's structure and ground state.", "The crystal lies 57 meV per atom above another structure of this formula, one built by analogy with a form of La₃ZnN, in space group Imma.", "The magnetic order is undecided, since the lowest states are too close to rank with confidence. DFT often gives a metal weak moments that the real one lacks, so this one's may not be real."]}, "run_times": {"this_property": ["Our DFT code, r²SCAN+rVV10 single point with Bader charges (10 atoms, 432 k-points, spin-polarised): 40 s on 16 vCPUs (AMD EPYC)."]}}